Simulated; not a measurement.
{"formula": "NpCoBeP2", "space_group": "I-4m2", "property": "Bader charges", "method": {"name": "r²SCAN, with Bader's analysis of the density", "program": "our DFT code", "known_error": "In our tests on over 100 crystals, our DFT code's and VASP's mean charges of an element differed by 0.01 e in the median, and by about 0.3 e at most, in perchlorates, where our DFT code's match a calculation with all the electrons."}, "notes": ["A Bader charge is not an oxidation state: in a salt it's usually smaller, and in an alloy it also counts how the atoms share the space.", "Our own script averages the atoms' charges, and gives any maximum of the density on a bond between two like atoms of a non-metal or metalloid to those atoms.", "Electrons between the atoms, as in an electride, count as an atom's unless the density has a maximum there.", "The values leave out spin–orbit coupling.", "The remaining notes are on the crystal's structure and ground state.", "r²SCAN puts the magnetic metals Cr, Fe and Co too low in energy beside many of their compounds, so one that has been made can seem unstable, most of all where that element is among its competing phases.", "A partly filled 5f shell has several states in r²SCAN, and a calculation can end in one that is up to 0.1 eV per atom above the lowest, with another gap and another ranking of the magnetic orders. In our tests, r²SCAN's volumes for metals with moments on uranium, plutonium or americium ran from 6% too small to 15% too large.", "The ground state's moments on neptunium are the spins alone, without the orbital moments that spin–orbit coupling brings. The real moments on neptunium, and their order, may be quite different, and in many such metals they vanish.", "DFT can miss strong correlation in the 5f bands of neptunium, so the real states at the Fermi level may be quite different.", "r²SCAN can give a metal moments that are too large, or that the real one lacks, and can choose the wrong order."], "caution": "The crystal's structure or ground state is in some doubt; see the notes after the results.", "values": {"mean_charges_e": {"Np": 1.48, "Co": -0.08, "Be": 1.61, "P": -1.51}, "mean_basin_volumes_Å3": {"Np": 19.1, "Co": 11.5, "Be": 2.1, "P": 19.1}}, "structure": {"cell": {"a": 3.638, "c": 10.728}, "sites": [["Np", "2a", 0, 0, 0], ["Co", "2c", 0, 0.5, 0.25], ["Be", "2d", 0, 0.5, 0.75], ["P", "4e", 0, 0, 0.3656]], "relaxed_in": "r²SCAN", "starting_structure": "a calculated one from the Alexandria database"}, "ground_state": {"method": "r²SCAN", "program": "our DFT code", "energy_above_hull_meV_per_atom": 65, "magnetic_order": "ferromagnetic", "kind_of_order_is_decided_in_this_method": false}, "notes_on_the_results": {"notes": ["The remaining notes are on the crystal's structure and ground state.", "The magnetic order is undecided, since an order that lay near or below parallel spins in rougher runs has no final run on this structure.", "A distortion to a lower symmetry strains the crystal by up to 0.5%, which is averaged out in the structure that is given.", "Spin–orbit coupling takes the ground state's density of states at the Fermi level from 0.50 to 0.64 per eV per atom."]}, "run_times": {"this_property": ["Our DFT code, r²SCAN single point with Bader charges (10 atoms, 756 k-points, spin-polarised): 3.0 min on 16 vCPUs (Intel Xeon)."]}}